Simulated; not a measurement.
{"about": "The threshold displacement energy is the least kinetic energy that one atom of a crystal has to be given for a defect to be left behind. It decides which ions and electrons damage the crystal in plasma etching, ion implantation and electron microscopy, and it depends strongly on the direction of the kick.", "case": "C, bonded to 4 Si, in SiC (zinc blende structure), kicked in one direction (random direction 4, along [1 0.08 0.09], 55° from pointing at a bonded neighbour)", "series": ["Displacing C, bonded to 4 Si, in SiC (zinc blende structure), as the kick's direction (indexed in cubic axes) changes", "Displacing an atom X, bonded to 4 A, in crystals AX of the zinc blende structure, with the kick's direction fixed (random direction 4, along [1 0.08 0.09], 55° from pointing at a bonded neighbour), as the crystal changes"], "method": "Born–Oppenheimer molecular dynamics in r²SCAN, in VASP (plane waves to 400 eV, the PAW files Si_GW, C_GW_new, the Γ point alone, no spin, and Gaussian smearing of 0.1 eV), in a cell of 184 atoms at the lattice constants of r²SCAN. One atom of the relaxed crystal is given the kick, and our own velocity Verlet integrator moves the atoms on VASP's forces. Friction on the half of the atoms that lie farthest from the kick stands in for the rest of the crystal. A trajectory ends once every atom is back on a site of its own element, though not necessarily its first one, or once the damage has stopped changing. What is left is then relaxed, and counts as damage if an atom is still out of place and the cell lies over 0.5 eV above the perfect one. The kick is raised in strides of 20%, or more while no atom gets far, and the first stride that leaves damage is halved. Where an atom first went over 1.8 bonds and came back, at under two thirds of the threshold, the kicks 9.5% on either side are tried too.", "limits": "The nuclei are classical and start at rest, with no thermal or zero-point motion, which would blur the threshold. The electrons stay in their lowest state without spin, so excited states and doping play no part. The cell as a whole is neutral, though a vacancy and an interstitial in it can take opposite charges. Damage counts as lasting if it's still there at the end, however small the barrier to its healing, so much of it may not survive at room temperature. A stronger kick doesn't always leave more damage, and a narrow window of damage can be missed between the kicks that were tried, or below them.", "tests_of_the_method": "The cell's size, the friction and the rules for ending a trajectory were tested without DFT, on 180 thresholds in eight classical models of Si, diamond, SiC, GaN, CdTe, quartz and MgO, against longer runs in cells of about 4,000 atoms with no friction, and with the damage relaxed in both. Of the thresholds for any damage, 60% were the same and 86% within 20%, but 8% differed by over a factor of 1.5, and those for a vacancy and an interstitial did about as well. In the same models a search in steps of 9.5% found a lower window of damage in a tenth of the cases, a median 30% lower. The PAW files' errors at short range are from two free atoms' energy in r²SCAN, in VASP at 400 eV, less that with all electrons, in PySCF. Of 24 relaxed vacancy–interstitial pairs that were drawn at random (in Al2O3, AlN, GaAs, Ge, MgO, Si3N4, SiC, SiGe, SiO2), and run for 0.5 ps at about 250 K, 24 lasted. ", "lab_check": "In tetrahedral semiconductors this method passed its check against measurements. It sets r²SCAN's least threshold for a vacancy and an interstitial, over 10 to 16 directions, against one study's least threshold for each atom, as measured by irradiation with electrons: Si in Si, 10.4 against 12.9 eV (−19%, Loferski and Rappaport, Phys. Rev. 111, 432 (1958)); Ge in Ge, 9.52 against 14.5 eV (−34%, Loferski and Rappaport, Phys. Rev. 111, 432 (1958)); C in diamond, 31.1 against 35 eV (−11%, Phys. Rev. B 14, 3690 (1976)); C in SiC (3C), 18 against 21 eV (−14%, Limoge, C. R. Physique 9, 370 (2008)); As in GaAs, 10.4 against 10 eV (+4%, Barry et al., IEEE Trans. Nucl. Sci. 37, 1726 (1990)); P in InP, 10.4 against 8 eV (+30%, Massarani and Bourgoin, Phys. Rev. B 34, 2470 (1986)); Ga in GaN, 23.7 against 19 eV (+25%, IEEE Trans. Nucl. Sci. (2002)). The median error is 19%, against a pass mark of 25%. Of the 13 pairs whose measured values differ by a factor of 1.5 or more, 11 are in the right order, against a mark of 80%, and the error in their log ratios is 32% of those ratios' size, against a mark of 50%. Our rule for an empty site was changed after InP's first results had been seen. That is 7 of the 14 atoms that were planned, and the rest were left out for their cost and their little use in chips. Indium in InP wasn't among them, as its two measurements disagree (3 to 4 eV, and 6.7), but our 10.4 eV is at least 55% over both, and with 6.7 the pairs' order would just miss its mark. Our damage may be among any element and has to last only a picosecond or less, whereas a measurement is put down to one element, and sees only defects that last far longer.", "crystal_in_r²SCAN": {"name": "SiC (zinc blende structure)", "axes_in_which_directions_are_indexed_Å": {"a": [4.356, 0.0, 0.0], "b": [0.0, 4.356, 0.0], "c": [0.0, 0.0, 4.356]}, "volume_per_atom_Å³": 10.33, "masses_Da": {"Si": 28.08, "C": 12.01}, "shortest_distance_between_the_supercell's_images_Å": 13.4, "the_struck_atom's_bonds_Å": {"Si": [1.89, 1.89, 1.89, 1.89]}, "the_struck_atom's_Bader_charge": -2.74, "mean_Bader_charges": {"Si": 2.74, "C": -2.74}}, "direction": {"name": "random direction 4, along [1 0.08 0.09], 55° from pointing at a bonded neighbour", "unit_vector": [0.992, 0.084, 0.091], "atoms_near_its_line": [{"element": "Si", "ahead_Å": 1.07, "aside_Å": 1.55}, {"element": "Si", "ahead_Å": 1.09, "aside_Å": 1.54}, {"element": "Si", "ahead_Å": 3.43, "aside_Å": 1.12}, {"element": "C", "ahead_Å": 4.32, "aside_Å": 0.54}]}, "threshold_displacement_energy_in_r²SCAN": {"for_any_lasting_damage": {"eV": 21.6, "between_eV": [20.6, 22.6]}, "for_a_vacancy_and_an_interstitial": {"eV": 21.6, "between_eV": [20.6, 22.6]}, "about": "Each is the middle of the two kicks that it lies between. The second needs an empty site: one that is left over when as many sites as possible are each given an atom of their own, within 0.8 of their shortest bond, or 0.65 for an atom of another element that has a nearer site. The second is usually sought up to three times the first, or 153 eV. The first also counts switched bonds and swapped atoms, if they cost over 0.5 eV. Either counts damage among any of the crystal's elements, and not only the struck one."}, "kicks_tried_in_r²SCAN": [{"kick_eV": 11.9, "outcome": "no damage: the crystal healed", "farthest_move_of_the_struck_atom_Å": 1.43, "most_kinetic_energy_of_another_atom_eV": 2.0, "fs": 82, "steps": 48, "drift_in_energy_as_percent_of_the_kick": 1.3}, {"kick_eV": 14.3, "outcome": "no damage: the crystal healed", "farthest_move_of_the_struck_atom_Å": 1.98, "most_kinetic_energy_of_another_atom_eV": 2.0, "fs": 86, "steps": 50, "drift_in_energy_as_percent_of_the_kick": 0.4}, {"kick_eV": 17.2, "outcome": "no damage: the crystal healed", "farthest_move_of_the_struck_atom_Å": 2.3, "most_kinetic_energy_of_another_atom_eV": 2.8, "fs": 91, "steps": 62, "drift_in_energy_as_percent_of_the_kick": 0.3}, {"kick_eV": 20.6, "outcome": "no damage: the crystal healed", "farthest_move_of_the_struck_atom_Å": 2.67, "most_kinetic_energy_of_another_atom_eV": 1.7, "fs": 190, "steps": 106, "drift_in_energy_as_percent_of_the_kick": 0.5}, {"kick_eV": 22.6, "outcome": "damage (empty sites: 1 C; atoms between sites or sharing one: 2 C)", "farthest_move_of_the_struck_atom_Å": 4.94, "most_kinetic_energy_of_another_atom_eV": 2.2, "stored_energy_eV": 11.7, "fs": 271, "steps": 119, "drift_in_energy_as_percent_of_the_kick": 0.0}, {"kick_eV": 24.8, "outcome": "damage (empty sites: 1 C; atoms between sites or sharing one: 2 C)", "farthest_move_of_the_struck_atom_Å": 4.24, "most_kinetic_energy_of_another_atom_eV": 2.7, "stored_energy_eV": 11.54, "fs": 302, "steps": 139, "drift_in_energy_as_percent_of_the_kick": 1.1}], "course_of_the_weakest_damaging_kick_in_r²SCAN": {"kick_eV": 22.6, "columns": ["fs", "the struck atom's distance from its site, Å", "its kinetic energy, eV", "the cell's potential energy, eV"], "rows": [[2.36, 0.44, 20.34, 2.26], [3.55, 0.65, 18.11, 4.46], [4.78, 0.85, 15.76, 6.7], [7.47, 1.25, 11.94, 9.96], [10.56, 1.66, 10.58, 10.74], [16.66, 2.37, 5.03, 15.94], [24.09, 2.75, 3.15, 15.79], [35.84, 3.17, 1.18, 16.99], [53.47, 3.47, 1.29, 18.05], [81.38, 4.44, 1.24, 17.3], [120.21, 4.29, 1.23, 16.85], [181.32, 4.14, 0.46, 15.88], [270.63, 4.19, 0.16, 15.42]], "highest_potential_energy": {"eV": 18.69, "as_percent_of_the_kick": 83, "fs": 30.4, "the_struck_atom's_distance_from_its_site_Å": 2.99}, "most_kinetic_energy_of_another_atom": {"element": "Si", "eV": 2.23, "fs": 22.5}, "closest_approaches_Å": {"C–C": 1.27, "C–Si": 1.43, "Si–Si": 2.27}, "error_of_the_PAW_files_for_two_free_atoms_that_close_as_percent_of_the_kick": {"C–C": 0.1, "C–Si": 0.0}}, "what_it_leaves_in_r²SCAN": {"kick_eV": 22.6, "the_struck_atom_ends": "sharing a site of C with an atom of C, 4.3 Å from its start", "empty_sites": [{"element": "C", "from_the_struck_atom's_site_Å": 0.0}], "atoms_out_of_place": 2, "those_atoms": [{"atom": "the struck C (number 1)", "moved_Å": 4.29, "nearest_site": "C", "from_that_site_Å": 0.9, "from_the_nearest_empty_site_or_its_periodic_image_Å": 4.29, "shares_that_site_with_number": 25, "neighbours_Å": [["C", 1.37], ["Si", 1.72], ["Si", 1.9]]}, {"atom": "another C (number 25)", "moved_Å": 0.53, "nearest_site": "C", "from_that_site_Å": 0.53, "from_the_nearest_empty_site_or_its_periodic_image_Å": 4.66, "shares_that_site_with_number": 1, "neighbours_Å": [["C", 1.37], ["Si", 1.84], ["Si", 1.86], ["Si", 1.89]]}], "atoms_that_took_a_like_atom's_site": 0, "stored_energy_eV": 11.7, "stored_as_percent_of_the_kick": 52}, "energies_by_method": {"about": "Single points in VASP, without spin, on the r²SCAN structures from the kick of 22.6 eV, each less the perfect cell's energy in the same method. They show how far the methods agree on the energies behind the threshold, and aren't thresholds themselves.", "potential_energy_of_its_highest_frame": {"r²SCAN": {"eV": 18.7}, "PBEsol": {"eV": 17.27, "percent_over_r²SCAN": -7.6}, "RPBE": {"eV": 17.8, "percent_over_r²SCAN": -4.8}, "HSE06": {"eV": 19.09, "percent_over_r²SCAN": 2.1}, "with_other_settings": {"r²SCAN on four k-points": {"eV": 18.49, "percent_over_r²SCAN": -1.1}}, "the_methods_agree_on_its_sign": true}, "energy_stored_in_the_relaxed_damage": {"r²SCAN": {"eV": 11.7}, "PBEsol": {"eV": 10.7, "percent_over_r²SCAN": -8.6}, "RPBE": {"eV": 10.98, "percent_over_r²SCAN": -6.2}, "HSE06": {"eV": 11.74, "percent_over_r²SCAN": 0.3}, "with_other_settings": {"r²SCAN on four k-points": {"eV": 11.67, "percent_over_r²SCAN": -0.3}}, "the_methods_agree_on_its_sign": true}, "spin": "In r²SCAN, a start from parallel moments on the atoms around the damage finds no lower state with spin."}, "projectiles_from_r²SCAN's_threshold_for_any_damage": {"about": "The least energy with which each could hand a free atom of this element 21.6 eV, in one head-on collision. These aren't a real ion's thresholds: it loses energy on its way in and pushes on several atoms at once, but in a compound can hand on more by way of another element's atom.", "ions_eV": {"H": 75.6, "He": 28.8, "B": 21.7, "F": 22.8, "Ar": 30.4, "As": 45.3, "Xe": 70.3}, "electron_keV": 107.0}, "structures": {"about": "Lengths are in Å, positions are Cartesian, and atoms are counted from 0.", "primitive_cell": {"symbols": ["Si", "C"], "cell": [[0.0, 2.178, 2.178], [2.178, 0.0, 2.178], [2.178, 2.178, 0.0]], "positions": [[4.3559, 4.3559, 4.3559], [1.089, 1.089, 1.089]]}, "struck_atom_of_the_primitive_cell": 1, "supercell_in_primitive_vectors": [[5, -2, -3], [3, 3, -2], [4, -2, 2]], "struck_atom_of_the_supercell": {"number": 1, "starts_at": [1.089, 1.089, 1.089]}, "supercell_after_the_kick_of_22.6_eV": {"symbols": ["Si", "C", "Si", "C", "Si", "C", "Si", "C", "Si", "C", "Si", "C", "Si", "C", "Si", "C", "Si", "C", "Si", "C", "Si", "C", "Si", "C", "Si", "C", "Si", "C", "Si", "C", "Si", "C", "Si", "C", "Si", "C", "Si", "C", "Si", "C", "Si", "C", "Si", "C", "Si", "C", "Si", "C", "Si", "C", "Si", "C", "Si", "C", "Si", "C", "Si", "C", "Si", "C", "Si", "C", "Si", "C", "Si", "C", "Si", "C", "Si", "C", "Si", "C", "Si", "C", "Si", "C", "Si", "C", "Si", "C", "Si", "C", "Si", "C", "Si", "C", "Si", "C", "Si", "C", "Si", "C", "Si", "C", "Si", "C", "Si", "C", "Si", "C", "Si", "C", "Si", "C", "Si", "C", "Si", "C", "Si", "C", "Si", "C", "Si", "C", "Si", "C", "Si", "C", "Si", "C", "Si", "C", "Si", "C", "Si", "C", "Si", "C", "Si", "C", "Si", "C", "Si", "C", "Si", "C", "Si", "C", "Si", "C", "Si", "C", "Si", "C", "Si", "C", "Si", "C", "Si", "C", "Si", "C", "Si", "C", "Si", "C", "Si", "C", "Si", "C", "Si", "C", "Si", "C", "Si", "C", "Si", "C", "Si", "C", "Si", "C", "Si", "C", "Si", "C", "Si", "C", "Si", "C", "Si", "C", "Si", "C"], "cell": [[-10.8899, 4.3559, 6.5339], [2.178, 2.178, 13.0678], [0.0, 13.0678, 4.3559]], "positions": [[4.36, 4.4, 4.39], [5.29, 0.23, 0.89], [4.35, 6.55, 6.54], [1.08, 3.18, 3.18], [4.38, 10.91, 6.53], [1.08, 7.62, 3.26], [2.18, 6.53, 8.72], [-1.09, 3.26, 5.43], [4.35, 8.71, 8.72], [1.08, 5.42, 5.42], [4.36, 6.49, 10.93], [1.08, 3.27, 7.61], [0.01, 8.73, 8.71], [-3.29, 5.45, 5.47], [2.19, 10.94, 8.66], [-1.09, 7.61, 5.45], [4.39, 13.08, 8.72], [1.06, 9.78, 5.44], [2.18, 8.72, 10.89], [-1.08, 5.45, 7.63], [4.35, 10.89, 10.88], [1.09, 7.62, 7.62], [4.35, 8.7, 13.07], [1.1, 5.44, 9.82], [-2.16, 8.72, 10.9], [-5.16, 5.78, 7.92], [0.01, 10.9, 10.88], [-3.2, 7.68, 7.65], [2.18, 13.07, 10.88], [-1.06, 9.83, 7.63], [4.36, 15.25, 10.88], [1.12, 12.09, 7.52], [0.01, 8.71, 13.07], [-3.19, 5.44, 9.87], [2.18, 10.9, 13.07], [-1.07, 7.64, 9.81], [4.34, 13.06, 13.05], [1.11, 9.83, 9.77], [2.17, 8.7, 15.24], [-1.08, 5.46, 12.0], [4.34, 10.88, 15.24], [1.11, 7.62, 11.98], [4.35, 8.71, 17.42], [1.05, 5.46, 14.14], [-4.35, 10.91, 10.9], [-7.57, 7.64, 7.64], [-2.17, 13.07, 10.88], [-5.43, 9.8, 7.63], [0.0, 15.25, 10.88], [-3.28, 11.96, 7.64], [2.17, 17.42, 10.88], [-1.14, 14.14, 7.64], [-4.35, 8.72, 13.07], [-7.54, 5.48, 9.8], [-2.17, 10.89, 13.07], [-5.39, 7.71, 9.88], [0.0, 13.06, 13.06], [-3.24, 9.83, 9.82], [2.16, 15.25, 13.05], [-1.07, 11.99, 9.79], [4.35, 17.43, 13.06], [1.1, 14.16, 9.78], [-2.18, 8.72, 15.24], [-5.42, 5.46, 11.99], [0.0, 10.89, 15.24], [-3.25, 7.64, 12.0], [2.16, 13.09, 15.27], [-1.07, 9.81, 11.98], [4.3, 15.25, 15.21], [1.1, 11.98, 11.97], [0.0, 8.7, 17.43], [-3.27, 5.45, 14.16], [2.16, 10.87, 17.42], [-1.09, 7.63, 14.16], [4.29, 13.03, 17.41], [1.09, 9.8, 14.16], [2.18, 8.7, 19.6], [-1.09, 5.44, 16.33], [4.35, 10.89, 19.6], [1.08, 7.61, 16.33], [-4.35, 13.08, 13.07], [-7.63, 9.79, 9.8], [-2.16, 15.24, 13.07], [-5.46, 11.98, 9.81], [0.0, 17.42, 13.08], [-3.28, 14.15, 9.8], [-4.36, 10.89, 15.25], [-7.63, 7.63, 11.97], [-2.18, 13.07, 15.24], [-5.44, 9.83, 12.0], [-0.01, 15.24, 15.24], [-3.26, 11.99, 11.98], [2.18, 17.41, 15.27], [-1.08, 14.15, 11.97], [-2.18, 10.89, 17.41], [-5.45, 7.63, 14.16], [-0.02, 13.06, 17.42], [-3.27, 9.81, 14.16], [2.04, 15.34, 17.52], [-1.09, 11.98, 14.16], [4.5, 17.28, 17.55], [1.08, 14.16, 14.15], [0.04, 10.92, 19.61], [-3.26, 7.62, 16.32], [2.19, 13.1, 19.59], [-1.08, 9.8, 16.33], [4.49, 15.39, 19.45], [1.08, 11.98, 16.34], [-4.29, 17.4, 13.12], [-7.65, 14.15, 9.78], [-2.15, 19.6, 13.1], [-5.44, 16.22, 9.66], [-4.35, 15.24, 15.27], [-7.63, 11.98, 11.98], [-2.14, 17.42, 15.28], [-5.44, 14.16, 11.98], [0.01, 19.61, 15.26], [-3.22, 16.33, 11.98], [-4.36, 13.05, 17.42], [-7.63, 9.81, 14.16], [-2.18, 15.24, 17.43], [-5.45, 11.99, 14.16], [-0.03, 17.44, 17.42], [-3.26, 14.16, 14.16], [2.19, 19.58, 17.43], [-1.08, 16.33, 14.16], [-4.34, 10.9, 19.6], [-7.65, 7.63, 16.31], [-2.18, 13.06, 19.6], [-5.45, 9.79, 16.34], [-0.04, 15.23, 19.62], [-3.27, 11.97, 16.33], [2.05, 17.32, 19.51], [-1.1, 14.15, 16.33], [4.35, 19.59, 19.59], [1.04, 16.35, 16.32], [-2.15, 10.93, 21.8], [-5.46, 7.59, 18.42], [0.02, 13.08, 21.78], [-3.27, 9.8, 18.51], [2.19, 15.27, 21.75], [-1.09, 11.97, 18.52], [4.36, 17.42, 21.75], [1.03, 14.14, 18.53], [-4.31, 19.61, 15.27], [-7.68, 16.24, 11.94], [-4.35, 17.42, 17.43], [-7.62, 14.17, 14.15], [-2.17, 19.61, 17.43], [-5.43, 16.33, 14.2], [-4.36, 15.22, 19.58], [-7.62, 11.96, 16.36], [-2.18, 17.42, 19.6], [-5.44, 14.15, 16.34], [-0.01, 19.61, 19.6], [-3.26, 16.33, 16.35], [-4.36, 13.06, 21.78], [-7.6, 9.7, 18.61], [-2.19, 15.24, 21.78], [-5.44, 11.97, 18.52], [-0.02, 17.42, 21.79], [-3.27, 14.13, 18.5], [2.17, 19.56, 21.74], [-1.1, 16.33, 18.52], [-4.37, 19.6, 19.6], [-7.62, 16.35, 16.32], [-4.38, 17.35, 21.7], [-7.62, 14.16, 18.52], [-2.19, 19.59, 21.76], [-5.45, 16.33, 18.51], [-4.37, 15.25, 23.96], [-7.63, 11.97, 20.69], [-2.18, 17.44, 23.96], [-5.45, 14.15, 20.69], [0.01, 19.6, 23.97], [-3.27, 16.29, 20.65], [-4.34, 21.77, 21.76], [-7.63, 18.52, 18.5], [-4.56, 19.32, 23.66], [-7.63, 16.35, 20.7], [-2.1, 21.9, 23.96], [-5.47, 18.5, 20.68], [-4.3, 21.93, 26.24], [-7.66, 18.58, 22.93]]}}, "run_times": ["r²SCAN relaxation of the crystal's own cell in VASP (2 atoms): 40 s on 16 vCPUs (AMD EPYC).", "r²SCAN relaxation in VASP (184 atoms): 498 s on 32 vCPUs (AMD EPYC).", "a leg of a r²SCAN trajectory in VASP, 11 runs (184 atoms): 583 to 3,749 s each on 32 vCPUs (AMD EPYC, Intel Xeon).", "r²SCAN relaxation after a trajectory, in VASP, 2 runs (184 atoms): 424 to 564 s each on 32 vCPUs (AMD EPYC, Intel Xeon).", "single points in VASP (r²SCAN, PBEsol, RPBE), 3 runs (184 atoms): 218 to 292 s each on 32 vCPUs (AMD EPYC, Intel Xeon).", "single point in VASP (r²SCAN), 4 runs (184 atoms): 264 to 682 s each on 32 vCPUs (AMD EPYC, Intel Xeon).", "single points in VASP (r²SCAN, HSE06), 3 runs (184 atoms): 922 to 1,454 s each on 32 vCPUs (AMD EPYC).", "r²SCAN single point in VASP, with Bader's charges by critic2 (184 atoms): 180 s on 32 vCPUs (AMD EPYC)."]}